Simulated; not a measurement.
{"formula": "HfN", "space_group": "Fm-3m", "property": "relaxed structure and ground state", "method": {"name": "optB86b-vdW", "program": "VASP 6.6.1", "in_general": "The crystal is relaxed with density functional theory in VASP, a plane-wave PAW code, using optB86b-vdW, a nonlocal van der Waals functional, with spin. DFT starts from a learned potential's guess (PET-MAD or PET-OMat) where that lies near the starting structure, and from the starting structure too where the guess goes far. A few collinear magnetic orders are tried wherever a moment survives, and the relaxation keeps the starting symmetry unless such an order lowers it. All this is at 0 K, for perfectly ordered crystals, without zero-point energy, spin–orbit coupling or a Hubbard U. VASP gives the energies, forces and stresses, and our own optimiser moves the atoms and the cell, with the stress corrected for the finite cutoff."}, "values": {"volume_Å3_per_atom": 11.58, "density_g_per_cm3": 13.8, "formation_energy_eV_per_atom": -1.914, "band_gap_eV": 0.0, "magnetic_order": "none"}, "structure": {"cell": {"a": 4.525}, "sites": [["Hf", "4a", 0, 0, 0], ["N", "4b", 0.5, 0.5, 0.5]], "relaxed_in": "optB86b-vdW", "starting_structure": "a measured one from the Crystallography Open Database", "before_relaxation": {"space_group": "Fm-3m", "cell": {"a": 4.518}, "sites": [["Hf", "4a", 0, 0, 0], ["N", "4b", 0.5, 0.5, 0.5]]}}, "measured": ["Measured at an unlisted temperature: a = 4.518 Å (Rudy, Metallurgical Transactions 1, 1249, 1970; COD 1539063). The relaxed volume is 0.5% larger."], "notes_on_the_results": {"notes": ["Relaxed HfN: space group Fm-3m, 2 atoms in the primitive cell, 11.58 Å³ per atom, 13.80 g/cm³", "Neighbours: Hf has 6 N at 2.26 Å and 12 Hf at 3.20 Å [HfN₆ octahedron]. N has 6 Hf at 2.26 Å.", "Formation energy: −1.914 eV per atom, from hcp Hf (space group P6_3/mmc) and N₂ molecules.", "Magnetism: no moments. No lower state came from starting with parallel spins.", "Band gap (optB86b-vdW): none, so it is a metal. The density of states at the Fermi level, averaged over about 0.1 eV, is 0.31 per eV per atom."]}, "run_times": {"this_calculation": ["VASP, optB86b-vdW single point, 3 runs (2 atoms, light settings): from 11 s (6×6×6 k-mesh, spin-polarised) to 16 s (12×12×12 k-mesh) on 16 vCPUs, summing to 42 s.", "The learned potential PET-OMat, finite-difference Hessian to precondition DFT's relaxation, 2 runs (2 atoms): 8 to 9 s each on 4 vCPUs (AMD EPYC).", "VASP, optB86b-vdW relaxation, 2 runs (2 atoms, 3 steps): 42 s (2,000 k-points) and 50 s (17×17×17 k-mesh) on 16 vCPUs (AMD EPYC).", "VASP, optB86b-vdW single point with band energies (2 atoms, 12×12×12 k-mesh, bands at 177 k-points): 21 s on 16 vCPUs (Intel Xeon).", "Together these used 42 vCPU-minutes."]}}